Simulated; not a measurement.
{"molecule": "WO(NMe2)", "what": "The cross section and rate for the ionisation of (dimethylamido)oxotungsten by electrons, with its polarisability, in the gas", "formula": "C2H6NOW", "ligands": {"NMe2": "dimethylamido"}, "about": "Each species is calculated as one molecule in vacuum, in its lowest form found. Molecules are chosen to fill series, and some have never been made.", "series": ["The ions of MO(NMe2), in the gas", "The ions of W(O)X, in the gas", "The ions of WOₙ(NMe2), in the gas", "The ions of WO(NMe2)ₙ, in the gas"], "method": {"structure": "The lowest form found of the neutral, a quartet, from starts that the learned potential OrbMol-v2 proposed. It was relaxed in ωB97X-D3(BJ), in PySCF.", "cross_section": "The binary-encounter-Bethe (BEB) model of Kim and Rudd (Phys. Rev. A 50, 3954), a formula with no fitted constant, on the binding and kinetic energies of Hartree–Fock orbitals from PySCF 2.15.1. Those are in def2-TZVP. The level with the largest share (85%) of the orbital that ωB97X-D3(BJ)'s ion lacks is moved to ωB97M-V's vertical ionisation energy, as is any that lies above that, and the others keep Hartree–Fock's energies, which are often too deep. The rates depend strongly on those levels, so they're rougher than the peak. It's the total over all the ions that a collision gives, but leaves out excitation followed by autoionisation. Orbitals of like energies are listed together. Atoms beyond Ne have that basis uncontracted, and SBKJC core potentials, after Huo and Kim (Chem. Phys. Lett. 319, 576). Ionisation from those cores is left out.", "on_G₀W₀'s_levels": "The same sum, on ωB97X-D3(BJ)'s orbitals in that basis, with their binding energies from PySCF's G₀W₀ (density-fitted, by analytic continuation), and with no level moved. Each estimates a band of the photoelectron spectrum, without spin–orbit coupling, though beyond about 20 eV a real band often breaks up into satellites. Levels that DFT puts deeper than 40 eV only keep DFT's energies, and are marked so. A level's make-up is Löwdin's, in the free atoms' orbitals. Each spin has levels of its own, which only roughly stand for the ion's multiplets.", "dipole_and_polarisability": "ωB97M-V without its VV10 term, in PySCF, with all electrons in x2c-TZVPPall and diffuse functions. The polarisability is the electronic part alone, from the dipole in small static fields."}, "checks_against_measurements": ["On 1 measured peak cross section of a transition metal's compound, BEB on Hartree–Fock's levels is off by 0.30 Å² (2.0%), but that is too few to judge. BEB on G₀W₀'s levels is off by 9.7%.", "The rates, and the cross sections away from the peak, aren't checked.", "On 23 measured first photoelectron bands of transition metals' compounds (mostly closed shells), G₀W₀ is off by a mean of 0.25 eV (2.6%) and at most 0.7 eV, which passes the limit of 5% that was set beforehand. Their deeper levels aren't checked.", "On 16 measured polarisabilities (of hydrides, halides, three metallocenes and OsO4), ωB97M-V is off by a mean of 0.31 Å³ (3.6%), which passes the limit of 6% that was set beforehand, as do its trends. It had no case like this one, so this counts as unchecked."], "doubts": ["Some of these results are doubtful; see the notes after them."], "vertical_ionisation_energy_eV": {"ωB97M-V": 7.78, "PBE0-D3(BJ)": 7.67, "r²SCAN-D4": 7.55, "B2GP-PLYP-D3(BJ)": 7.79, "CCSD(T)": 7.67}, "Hartree–Fock_orbitals_[binding_eV,kinetic_eV,electrons]": [[8.8, 41.5, 1, "moved to the ionisation energy"], [8.9, 29.3, 1], [10.2, 41.0, 1], [10.7, 41.3, 1], [11.2, 40.5, 1], [12.4, 48.2, 1], [12.7, 46.5, 1], [12.8, 53.2, 1], [13.7, 57.7, 2], [14.1, 60.1, 1], [14.4, 42.6, 1], [14.4, 49.1, 1], [14.9, 34.8, 2], [15.5, 27.7, 2], [17.2, 34.6, 2], [17.6, 26.5, 2], [18.1, 31.2, 2], [23.3, 40.5, 2], [26.7, 37.1, 2], [31.8, 76.3, 1], [32.8, 63.9, 1], [32.9, 50.4, 1], [33.5, 67.3, 1], [51.3, 51.1, 2], [53.9, 48.9, 1], [56.2, 49.1, 3], [92.9, 36.9, 1], [95.7, 36.2, 1], [306.8, 435.9, 4], [423.7, 601.9, 2], [558.7, 794.6, 2]], "BEB_cross_section_Å²": {"8 eV": 0.0209, "10 eV": 0.327, "12 eV": 0.895, "15 eV": 2.11, "20 eV": 4.86, "30 eV": 8.98, "50 eV": 12.5, "70 eV": 13.4, "100 eV": 13.2, "200 eV": 10.7, "500 eV": 6.42, "1000 eV": 3.92}, "its_peak": {"eV": 78, "Å²": 13.4}, "BEB_rate_coefficient_for_Maxwellian_electrons_m³_per_s": {"kT = 2 eV": {"value": 4.9e-16, "with_the_methods'_highest_and_lowest_ionisation_energies": [4.9e-16, 5.3e-16]}, "kT = 3 eV": {"value": 3.2e-15, "with_the_methods'_highest_and_lowest_ionisation_energies": [3.2e-15, 3.4e-15]}, "kT = 5 eV": {"value": 1.9e-14, "with_the_methods'_highest_and_lowest_ionisation_energies": [1.9e-14, 1.9e-14]}, "kT = 10 eV": {"value": 9.3e-14, "with_the_methods'_highest_and_lowest_ionisation_energies": [9.3e-14, 9.4e-14]}}, "on_G₀W₀'s_levels": {"G₀W₀_levels_[binding_eV,kinetic_eV,electrons,make-up]": [[7.7, 43.5, 1, "62% W 5d"], [7.9, 33.8, 1, "43% W 5d, 33% W 6s"], [8.5, 35.8, 1, "72% W 5d, 24% W 6s"], [9.5, 42.0, 1, "61% N 2p"], [9.9, 40.9, 1, "43% N 2p, 36% W 5d"], [11.1, 55.0, 1, "59% O 2p"], [11.4, 51.7, 1, "48% O 2p"], [11.8, 53.6, 1, "72% O 2p, 24% W 5d"], [12.1, 51.4, 1, "64% O 2p, 31% W 5d"], [12.1, 64.2, 2, "71% O 2p"], [13.0, 43.1, 2, "24% C 2p, 20% O 2p"], [13.9, 34.6, 2, "48% C 2p, 32% H 1s"], [14.6, 28.3, 2, "59% C 2p, 37% H 1s"], [15.9, 35.6, 2, "46% C 2p, 29% N 2p"], [16.2, 26.9, 2, "51% C 2p, 24% H 1s"], [16.7, 31.2, 2, "44% C 2p, 24% N 2p"], [20.8, 41.6, 2, "31% H 1s, 23% C 2s"], [23.7, 38.4, 2, "47% C 2s, 31% H 1s"], [27.2, 80.7, 2, "76% O 2s"], [28.2, 50.2, 2, "40% N 2s, 24% C 2s"], [47.4, 50.7, 2, "100% W 5p", "DFT's"], [49.5, 49.4, 4, "97% W 5p", "DFT's"], [84.4, 37.1, 2, "98% W 5s", "DFT's"], [280.7, 435.5, 4, "99% C 1s", "DFT's"], [392.6, 601.4, 2, "100% N 1s", "DFT's"], [522.4, 793.9, 2, "100% O 1s", "DFT's"]], "BEB_cross_section_Å²": {"8 eV": 0.0398, "10 eV": 0.65, "12 eV": 1.54, "15 eV": 3.36, "20 eV": 6.71, "30 eV": 11.3, "50 eV": 15.0, "70 eV": 15.8, "100 eV": 15.4, "200 eV": 12.3, "500 eV": 7.3, "1000 eV": 4.44}, "its_peak": {"eV": 74, "Å²": 15.8}, "BEB_rate_coefficient_for_Maxwellian_electrons_m³_per_s": {"kT = 2 eV": 8.4e-16, "kT = 3 eV": 5.1e-15, "kT = 5 eV": 2.7e-14, "kT = 10 eV": 1.2e-13}, "agreement": "Its first level, at 7.68 eV, is 1% below ωB97M-V's vertical ionisation energy. Its peak is 18% above that on Hartree–Fock's levels, and its rate at kT = 3 eV is 57% above theirs."}, "in_ωB97M-V": {"dipole_moment_D": 4.76, "mean_polarisability_Å³": 12.5}, "atoms_in_ωB97X-D3(BJ)_Å": "W 0.000 0.000 0.000; O 1.249 -1.046 -0.491; C -0.301 2.558 -1.777; N -0.671 1.702 -0.672; C -1.781 2.199 0.128; H 0.533 2.116 -2.324; H 0.003 3.550 -1.421; H -1.141 2.689 -2.471; H -2.694 2.304 -0.470; H -1.545 3.166 0.587; H -2.008 1.497 0.947", "notes_on_the_results": {"doubts": ["In the reference determinant of CCSD(T), WO(NMe2)⁺ at the neutral's structure is a mixture of spins (⟨S²⟩ is 2.28, against 2.00 for a pure triplet), which makes CCSD(T) and B2GP-PLYP-D3(BJ) less sure."]}, "run_times": ["ωB97X-D3(BJ) relaxations of a neutral species, with its vibrations, and its single points in four functionals and with spin–orbit coupling, and its ions at that structure, its Hartree–Fock orbitals and its dipole in small fields, in PySCF (11 atoms): 1,292 s on 8 vCPUs (AMD EPYC).", "ωB97X-D3(BJ) single points of a neutral and its cation, with the neutral's Hartree–Fock orbitals and G0W0 levels, in PySCF (11 atoms): 88 s on 4 vCPUs (Intel Xeon)."]}